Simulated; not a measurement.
{"material": "amorphous SiO₂/largely crystalline HfO₂ with an oxide layer of 50% B and 50% Ca, at 10.9×10¹⁴ cations/cm²", "family": "thinner and thicker dipole layers between amorphous silica and largely crystalline hafnia", "design": {"dopant": "B", "codopant": "Ca", "share": 50, "cations": 12}, "added_cations_1e14_per_cm2": {"B": 5.44, "Ca": 5.44}, "method": "Learned potentials made this structure. NEP89 quenched the two films, and PET-MAD relaxed them, and then, with every mass set to 25 u, melted the middle of the stack at 5000 K, held it at 3200 K for 4.5 ps, cooled it to 1400 K in 9 ps and then to 100 K, and relaxed it. r²SCAN at 500 eV (PAW, Γ point, dipole correction) then relaxed it for up to 12 steps, towards 0.12 eV/Å. Atoms tagged 0 stayed where the potentials put them, and those tagged 2 moved as one body. The undoped stacks' and crystalline oxides' values were calculated beforehand in the DFT code, with the same PAW files. A threshold shift is the vacuum step of a blank, which is the same stack with a layer of HfO₂, less this stack's. The blank's layer has as many cations as this one. What HSE06 adds to the blank is taken from a blank with eight. No cell was tested for whether bonds still join the silica to the hafnia.", "check_against_measurements": "At this dose the method failed its check. With La, Al and Y, mean shifts from the blank were 0.37 V off, where predicting no shift gives 0.29, though the three came out in the measured order. From the stack with no layer, which wasn't the check's zero, they were 0.20 V off. The measured values were interpolated or scaled from other doses, and the other elements and quantities are unchecked at this one. No measured shift was compared for B. No measured shift was compared for Ca.", "limits": "There is no silicon channel, gate metal or fixed charge, and the layer was put at the interface by hand. The potentials have no explicit long-range electrostatics. PET-MAD's energies favour large dipoles more than r²SCAN's do, so it probably exaggerates differences between layers. The slab's free faces can set its gap. The melt's height is fixed by an assumed volume for each oxide, which the added thickness mostly repeats.", "note": "This is one small glass. Its step scatters from glass to glass by 0.6 to 1.2 V, depending on the layer, so only the mean of many is a prediction. A state's shares are as the DFT code divides it among the atoms, and another division would give other shares.", "zero_of_the_shifts": "The blank only adds HfO₂ to HfO₂, which should shift nothing, yet its vacuum step lies 0.41 ± 0.05 V from that of the stack with no layer, for an unknown cause. So the zero of these shifts is unsure by about that much, and those from the blank were mostly more negative than the measured ones.", "threshold_shift_of_all_cells_V": {"mean": -0.853, "standard_error": 0.074, "cells": 128, "mean_from_the_stack_with_no_layer": -0.443}, "r2SCAN": {"vacuum_step_hafnia_less_silica_eV": 0.185, "slab_gap_eV": 3.871, "highest_filled_state_shares": {"Si": 0.0, "O": 0.96, "Hf": 0.04, "B": 0.0, "Ca": 0.0}, "lowest_empty_state_shares": {"Si": 0.2, "O": 0.69, "Hf": 0.01, "B": 0.01, "Ca": 0.08}, "threshold_shift_V": -1.689, "largest_force_left_eV_per_angstrom": 1.537, "dopants": {"B": {"effective_coordination_number": 3.21, "oxygen_bond_angstrom": 1.406, "share_of_its_oxygens_on_Si": 0.22, "share_of_its_oxygens_on_Hf": 0.5}, "Ca": {"effective_coordination_number": 5.03, "oxygen_bond_angstrom": 2.351, "share_of_its_oxygens_on_Si": 0.46, "share_of_its_oxygens_on_Hf": 0.46}}, "Si_O_Si_bridges": 44, "oxygens_on_one_Si": 9, "O_O_bonds": 0}, "structure_from_the_learned_potentials": {"cell_angstrom": [10.5, 10.5, 30.0], "elements": "Si O Si O O O O O O Si O O Si O O O Si O O O Si O O O Si O O O O O Si O Si Si Si Si Si Si O O O O O Si Si O O O Si O O Si O Si Si O O Si O Si O O O O Si O O O O O Si O O Hf O O O O O O O O Hf Hf O Hf O O Hf O O O O O O O O O Hf Hf Hf Hf Hf Hf Hf O Hf O O O O O Hf Hf Hf Hf O O O Hf O O O Hf O O O Hf O O O O O Hf Hf O O O O Hf O Hf O O O O O B O B O O O O O O Ca B O B Ca O O Ca O B Ca Ca Ca B O", "tags": "001010011000010001111111000001010000111000110110110101100110010001101110211221221112112121212112221212111221111211212211222211222212122112121221111111111111111111111111111", "positions_angstrom": [[4.132, 8.754, 6.163], [2.688, 8.373, 5.461], [1.41, 9.884, 12.047], [7.721, 10.191, 6.524], [0.1, 0.321, 12.335], [3.812, 10.216, 6.771], [1.936, 1.716, 6.281], [6.626, 5.458, 10.002], [1.165, 8.277, 12.122], [5.612, 3.394, 6.875], [0.353, 2.418, 8.371], [10.269, 0.332, 6.877], [8.254, 7.881, 8.698], [9.35, 2.858, 10.565], [8.756, 3.938, 8.133], [3.432, 5.638, 8.581], [9.342, 2.672, 8.964], [3.339, 1.881, 11.134], [4.576, 4.313, 10.991], [6.836, 2.961, 10.872], [1.353, 6.7, 11.757], [1.335, 6.373, 10.17], [8.253, 1.484, 12.585], [3.421, 7.852, 10.12], [0.407, 1.832, 6.833], [3.043, 1.366, 8.55], [9.001, 9.326, 8.681], [4.945, 4.82, 6.451], [0.233, 7.231, 5.782], [0.123, 5.911, 12.433], [9.237, 6.753, 6.221], [5.906, 7.891, 10.76], [8.638, 3.799, 6.506], [2.546, 6.866, 9.206], [3.883, 5.871, 7.026], [1.753, 7.31, 6.308], [3.896, 4.95, 12.359], [3.82, 9.622, 13.806], [4.329, 8.791, 12.501], [9.83, 2.774, 6.005], [2.514, 5.866, 6.131], [5.71, 3.415, 8.479], [2.484, 10.363, 13.186], [6.694, 5.313, 13.54], [7.04, 8.724, 6.305], [7.402, 6.348, 12.435], [4.513, 10.188, 10.215], [8.46, 1.379, 8.486], [5.907, 4.009, 10.01], [8.553, 9.241, 13.013], [4.424, 7.41, 7.051], [7.013, 6.749, 10.905], [5.634, 8.903, 5.501], [8.255, 3.003, 11.934], [9.128, 0.19, 13.18], [9.16, 6.843, 7.844], [8.917, 5.226, 5.793], [3.223, 0.724, 10.056], [8.308, 7.379, 10.214], [3.354, 1.25, 6.982], [6.888, 8.104, 7.826], [5.1, 5.446, 13.295], [7.098, 3.296, 6.209], [4.581, 2.198, 6.47], [8.854, 0.055, 7.636], [1.9, 10.337, 10.552], [2.797, 6.123, 12.25], [1.863, 7.658, 7.928], [9.641, 3.736, 12.716], [3.155, 3.692, 13.078], [4.541, 8.706, 10.901], [8.114, 7.74, 5.558], [9.033, 1.548, 24.485], [6.971, 6.747, 16.944], [7.389, 5.134, 20.772], [6.224, 1.545, 24.535], [9.034, 5.05, 24.482], [5.518, 8.196, 17.064], [1.294, 3.296, 22.723], [3.789, 8.546, 24.486], [2.265, 8.498, 20.672], [2.519, 4.912, 20.907], [4.232, 0.102, 20.579], [10.328, 10.294, 24.112], [8.705, 5.618, 17.403], [3.773, 8.946, 17.008], [3.784, 1.552, 24.481], [0.516, 5.938, 19.202], [7.661, 1.547, 23.012], [0.343, 2.958, 17.312], [3.825, 6.795, 22.526], [0.268, 10.002, 17.273], [9.04, 8.548, 24.485], [6.455, 2.442, 18.011], [8.8, 3.602, 19.32], [3.781, 5.05, 24.486], [6.223, 5.046, 24.536], [3.819, 3.303, 22.526], [9.001, 5.699, 19.29], [5.078, 6.796, 24.112], [6.17, 7.235, 20.503], [2.413, 5.048, 23.01], [9.69, 2.027, 18.505], [2.376, 6.615, 19.785], [3.463, 3.218, 20.249], [6.544, 3.297, 22.722], [10.331, 6.797, 24.107], [8.431, 1.884, 16.788], [7.817, 1.48, 20.809], [4.509, 6.56, 19.514], [5.491, 5.431, 17.543], [9.07, 3.295, 22.528], [8.953, 10.091, 16.568], [1.091, 9.499, 19.102], [7.661, 5.047, 23.011], [6.844, 3.124, 20.038], [9.073, 10.295, 22.528], [0.974, 5.047, 24.533], [3.192, 5.017, 18.379], [8.806, 10.11, 20.378], [0.974, 1.546, 24.539], [6.23, 8.548, 24.537], [6.547, 10.296, 22.72], [5.073, 3.297, 24.11], [2.695, 4.272, 15.425], [0.108, 0.712, 19.782], [6.549, 6.798, 22.725], [5.081, 10.295, 24.11], [1.297, 10.297, 22.723], [3.824, 10.293, 22.529], [7.637, 8.596, 20.99], [9.074, 6.798, 22.525], [5.117, 4.228, 19.603], [2.416, 8.548, 23.012], [2.41, 1.547, 23.012], [5.183, 1.842, 20.472], [3.759, 0.543, 16.664], [1.3, 6.798, 22.718], [9.427, 0.521, 14.754], [10.324, 3.295, 24.112], [2.318, 7.948, 18.04], [7.666, 8.547, 23.013], [0.98, 8.545, 24.535], [10.026, 8.612, 19.76], [5.217, 8.961, 20.305], [1.27, 2.826, 14.116], [3.31, 2.278, 18.321], [5.485, 1.146, 15.174], [7.062, 5.945, 14.96], [10.072, 4.942, 13.293], [7.21, 3.827, 13.112], [3.177, 10.399, 18.762], [6.455, 0.813, 16.142], [5.219, 2.421, 14.886], [9.929, 5.212, 14.58], [8.36, 0.12, 18.46], [9.801, 2.889, 15.214], [2.344, 3.603, 14.329], [5.025, 0.192, 14.188], [4.613, 5.36, 18.688], [1.183, 2.501, 11.916], [7.387, 7.05, 18.955], [2.643, 1.49, 20.924], [5.086, 2.139, 12.607], [3.425, 8.726, 15.063], [7.064, 1.75, 17.036], [1.238, 4.988, 17.092], [4.453, 3.559, 16.702], [8.869, 7.392, 14.146], [3.394, 1.013, 17.88], [8.309, 8.283, 16.171]]}, "structure_after_r2SCAN": {"cell_angstrom": [10.5, 10.5, 30.0], "elements": "Si O Si O O O O O O Si O O Si O O O Si O O O Si O O O Si O O O O O Si O Si Si Si Si Si Si O O O O O Si Si O O O Si O O Si O Si Si O O Si O Si O O O O Si O O O O O Si O O Hf O O O O O O O O Hf Hf O Hf O O Hf O O O O O O O O O Hf Hf Hf Hf Hf Hf Hf O Hf O O O O O Hf Hf Hf Hf O O O Hf O O O Hf O O O Hf O O O O O Hf Hf O O O O Hf O Hf O O O O O B O B O O O O O O Ca B O B Ca O O Ca O B Ca Ca Ca B O", "tags": "001010011000010001111111000001010000111000110110110101100110010001101110211221221112112121212112221212111221111211212211222211222212122112121221111111111111111111111111111", "positions_angstrom": [[4.132, 8.754, 6.163], [2.688, 8.373, 5.461], [1.168, 9.804, 11.867], [7.721, 10.191, 6.524], [-0.145, 0.246, 12.084], [3.812, 10.216, 6.771], [1.936, 1.716, 6.281], [6.315, 5.666, 9.799], [0.915, 8.194, 11.985], [5.612, 3.394, 6.875], [0.353, 2.418, 8.371], [10.269, 0.332, 6.877], [8.254, 7.881, 8.698], [9.382, 2.847, 10.558], [8.756, 3.938, 8.133], [3.432, 5.638, 8.581], [9.342, 2.672, 8.964], [3.155, 1.818, 11.138], [4.489, 4.279, 10.937], [6.918, 3.228, 10.7], [1.225, 6.631, 11.658], [1.288, 6.344, 10.07], [8.002, 1.404, 12.265], [3.449, 7.827, 10.084], [0.407, 1.832, 6.833], [3.043, 1.366, 8.55], [9.001, 9.326, 8.681], [4.945, 4.82, 6.451], [0.233, 7.231, 5.782], [0.048, 5.704, 12.235], [9.237, 6.753, 6.221], [5.916, 8.045, 10.869], [8.638, 3.799, 6.506], [2.546, 6.866, 9.206], [3.883, 5.871, 7.026], [1.753, 7.31, 6.308], [3.732, 4.925, 12.264], [3.489, 9.571, 13.74], [4.088, 8.707, 12.496], [9.83, 2.774, 6.005], [2.514, 5.866, 6.131], [5.71, 3.415, 8.479], [2.174, 10.276, 13.05], [6.513, 5.172, 13.424], [7.04, 8.724, 6.305], [7.251, 6.138, 12.273], [4.43, 10.2, 10.254], [8.46, 1.379, 8.486], [5.817, 4.131, 9.938], [8.332, 9.172, 12.759], [4.424, 7.41, 7.051], [6.887, 6.782, 10.826], [5.634, 8.903, 5.501], [8.115, 2.984, 11.848], [8.87, 0.139, 12.904], [9.16, 6.843, 7.844], [8.917, 5.226, 5.793], [3.114, 0.682, 10.044], [8.249, 7.332, 10.194], [3.354, 1.25, 6.982], [6.888, 8.104, 7.826], [4.912, 5.358, 13.263], [7.098, 3.296, 6.209], [4.581, 2.198, 6.47], [8.854, 0.055, 7.636], [1.777, 10.242, 10.404], [2.698, 6.157, 12.159], [1.863, 7.658, 7.928], [9.373, 3.714, 12.749], [2.898, 3.699, 12.895], [4.475, 8.723, 10.938], [8.114, 7.74, 5.558], [8.51, 1.695, 24.055], [6.684, 6.815, 16.66], [6.882, 5.313, 20.394], [5.702, 1.693, 24.105], [8.511, 5.198, 24.052], [5.261, 8.256, 16.744], [0.772, 3.444, 22.293], [3.267, 8.694, 24.056], [1.828, 8.715, 20.304], [2.041, 5.012, 20.504], [3.728, 0.222, 20.16], [9.806, 10.442, 23.681], [8.471, 5.778, 17.133], [3.509, 8.926, 16.91], [3.262, 1.7, 24.051], [0.123, 6.101, 18.92], [7.139, 1.695, 22.582], [0.033, 3.124, 17.144], [3.303, 6.943, 22.096], [-0.228, 10.127, 16.914], [8.517, 8.696, 24.055], [6.118, 2.658, 17.671], [8.387, 3.786, 19.042], [3.259, 5.198, 24.056], [5.7, 5.193, 24.106], [3.296, 3.451, 22.096], [8.647, 5.861, 19.036], [4.556, 6.944, 23.682], [5.738, 7.39, 20.072], [1.89, 5.196, 22.58], [9.279, 2.218, 18.235], [1.951, 6.778, 19.504], [2.986, 3.351, 19.808], [6.022, 3.445, 22.292], [9.808, 6.944, 23.677], [8.12, 2.081, 16.502], [7.345, 1.624, 20.397], [4.05, 6.708, 19.154], [5.11, 5.604, 17.25], [8.548, 3.443, 22.098], [8.429, 10.213, 16.238], [0.592, 9.622, 18.706], [7.138, 5.195, 22.581], [6.39, 3.287, 19.678], [8.55, 10.443, 22.098], [0.452, 5.195, 24.103], [2.771, 5.136, 18.022], [8.331, 10.257, 19.984], [0.451, 1.693, 24.109], [5.708, 8.696, 24.107], [6.025, 10.444, 22.29], [4.551, 3.445, 23.679], [2.277, 4.525, 15.113], [-0.359, 0.808, 19.448], [6.026, 6.946, 22.295], [4.558, 10.443, 23.68], [0.775, 10.445, 22.293], [3.301, 10.441, 22.099], [7.082, 8.795, 20.573], [8.551, 6.946, 22.095], [4.663, 4.373, 19.252], [1.894, 8.696, 22.582], [1.888, 1.695, 22.582], [4.695, 1.95, 20.056], [3.907, 0.547, 16.382], [0.778, 6.946, 22.288], [9.102, 0.566, 14.456], [9.802, 3.443, 23.682], [1.879, 8.017, 17.75], [7.143, 8.695, 22.583], [0.458, 8.693, 24.105], [9.541, 8.722, 19.391], [4.717, 9.128, 19.631], [1.114, 2.717, 13.973], [3.025, 2.385, 17.814], [4.811, 1.086, 15.311], [6.93, 5.868, 14.785], [9.948, 4.911, 13.21], [6.944, 3.642, 13.085], [2.7, 10.548, 18.25], [6.206, 0.93, 15.905], [4.597, 2.38, 14.861], [9.88, 5.267, 14.479], [7.876, 0.27, 18.102], [9.66, 2.822, 15.03], [2.07, 3.648, 14.129], [4.643, 0.153, 14.122], [4.174, 5.497, 18.362], [1.03, 2.434, 11.792], [7.048, 7.184, 18.628], [2.142, 1.63, 20.447], [4.871, 2.059, 12.706], [3.012, 8.713, 15.001], [6.744, 1.904, 16.745], [0.728, 5.262, 16.728], [4.032, 3.856, 16.375], [8.64, 7.384, 13.98], [3.185, 1.126, 17.455], [7.919, 8.361, 15.845]]}, "run_times": ["melt and quench of 2 cells with the learned potential PET-MAD, 64 runs (171 atoms): 2,069 to 6,524 s each on 4 vCPUs (AMD EPYC, Intel Xeon).", "r²SCAN relaxation, 128 runs (171 atoms): 123 to 849 s each on 16 vCPUs (AMD EPYC, Intel Xeon).", "HSE06 single point, 4 runs (171 atoms): 473 to 707 s each on 16 vCPUs (AMD EPYC)."]}